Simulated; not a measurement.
{"formula": "K3NaNp2O9", "space_group": "P-3m1", "property": "refractive index and optical absorption", "method": {"name": "r²SCAN by independent particles, moved to HSE06's gap, without excitons, local fields, phonons or spin–orbit coupling", "program": "dft", "known_error": "In our tests on 54 crystals with direct gaps over 1.2 eV, it missed the refractive index measured below the gap by 3% on average, while Abbe numbers were about a quarter too high, and absorption near the edge was often only half the measured."}, "notes": ["The onsets share the error of HSE06's gap. In our three tests on gaps that end in an empty f level, HSE06 without spin–orbit coupling lay 0 to 1.1 eV above the measured optical gap.", "The remaining notes are on the crystal's structure and ground state.", "Where empty 5f levels set the gap, that in r²SCAN can be far narrower than a hybrid functional's, and we haven't tested it against measurement.", "With spin–orbit coupling a gap in r²SCAN is usually too narrow, so it needn't be nearer the real one than the gap without."], "caution": "Some of these results are doubtful; see the notes after them.", "structure": {"cell": {"a": 6.016, "c": 7.427}, "sites": [["K", "1a", 0, 0, 0], ["K", "2d", "1/3", "2/3", 0.3513], ["Na", "1b", 0, 0, 0.5], ["Np", "2d", "1/3", "2/3", 0.8361], ["O", "3e", 0.5, 0, 0], ["O", "6i", 0.1813, 0.8187, 0.6895]], "relaxed_in": "r²SCAN", "starting_structure": "a calculated one from the Alexandria database"}, "values": {"refractive_index_at_long_wavelengths": 2.05, "electronic_permittivity": 4.19, "refractive_index_at_589_nm": 2.14, "refractive_index_at_589_nm_by_polarisation": {"across c": 2.14, "along c": 2.16}, "birefringence_at_long_wavelengths": 0.017, "birefringence_at_589_nm": 0.023, "abbe_number": 14, "onset_of_direct_absorption_at_1_per_μm_eV": 3.4, "onset_above_band_gap_eV": 0.57, "onset_of_direct_absorption_at_10_per_μm_eV": 3.68, "direct_absorption_at_589_nm_per_μm": 0, "efficiency_of_an_ideal_solar_cell_0.5_μm_thick_by_direct_absorption_percent": 1.9}, "ground_state": {"method": "r²SCAN", "program": "dft", "energy_above_hull_meV_per_atom": 66, "magnetic_order": "none"}, "notes_on_the_results": {"notes": ["Every transition is moved up by 1.67 eV, which makes the least direct gap 2.83 eV, as in HSE06. That is also its band gap.", "The transition across r²SCAN's least direct gap, at A, is forbidden or nearly so: its Kane energy 2|p|²/m is under 0.01 eV. The first transition at that point whose mean Kane energy is 1 eV or more lies 1.15 eV higher.", "Direct absorption that is under 1 per μm, but can still matter in a thick piece, begins at the least direct gap of 2.83 eV.", "Some polarisation reaches 1 per μm at 3.37 eV, and at 3.52 eV all of them do, a spread of 0.14 eV. By axis, it is first reached at 3.52 eV across c and 3.37 eV along c.", "Up to 10 eV, the mean ε₂, smoothed by 0.1 eV, has peaks of 5.3 at 4.1 eV, 5.8 at 6.8 eV and 6.8 at 8.7 eV.", "Sunlight (AM1.5G) offers 2.9 mA/cm² above the band gap of 2.83 eV, of which a film 500 nm thick on a mirror, with no reflection at its front, absorbs 0.8. With only the radiative loss of a perfect absorber with that gap, a film's efficiency would be 1.9%. That is as uncertain as the absorption near the edge.", "The shift exceeds the gap that it corrects, so the strength of the absorption near the edge is uncertain. With an empty 5f shell, the real absorption can begin far under HSE06's gap. UO₃'s begins about 1 eV under it (Wei et al., Chem. Sci. 16, 6744, 2025), and uranyl salts absorb from 2.5 eV (Skrodzki et al., Sci. Rep. 8, 11629, 2018), though our HSE06 gives UO₂F₂ a gap of 5.0 eV. If p, d or f levels of Np form a band edge, spin–orbit coupling mixes them, which can brighten a weak or forbidden transition, though not one that parity forbids, and can shrink the spread between polarisations. r²SCAN misplaces the f levels of Np, so the transitions from or to them are unreliable.", "Spin–orbit coupling, which is left out, narrows the least direct gap by 0.62 eV, and may move the onsets by as much. The Abbe number would be lower, with the edge so near to blue light. A solar cell's efficiency could be far from this one."]}, "run_times": {"this_property": ["HSE06 single point with band energies (15 atoms, 100 k-points, bands at 4 k-points): 2.5 min on 16 vCPUs (Intel Xeon).", "r²SCAN single point with independent-particle optics, 2 runs (15 atoms, 100 k-points): 21 s (1 k-point for the optics, 45 empty bands) and 11 min (73 empty bands, k·p interpolation between the k-points) on 4 vCPUs (Intel Xeon).", "Together these used 84 vCPU-minutes."]}}